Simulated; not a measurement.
{"formula": "LiUBr5", "space_group": "C2/c", "property": "orbital make-up of the electronic states", "method": {"name": "r²SCAN+U (U = 1 eV on uranium), with Löwdin's projections of the states", "program": "dft", "known_error": "We haven't tested it with a U on an f shell, and without a U another choice of orbitals often changes a share by 10 to 60% of itself, and typically moves a centre by 0.1 eV, or by 0.3 for an early metal's d and 0.7 for a metal's p."}, "notes": ["The DFT code projects the states on free atoms' orbitals, made orthogonal by Löwdin's method, and our own script averages over energy, so counts and shares are approximate.", "A shell's centre is the mean energy of the middle 80% of its filled states, over all its element's atoms, and its marks are the means around their 10% and 90% points. Its count includes its share of the bonds, so a formally empty shell has one too.", "Energies are from the valence-band top, and states are counted down to −12 eV, or −17 for U 6d and Br 4p. A shell may have gaps between its marks, so its centre is a mean and needn't be a level. Weight in a distant band can pull a mark far out, and the centre too.", "The U lowers the filled states of the shell that it acts on and raises the empty ones, so these figures depend on its size.", "In reality the 5f states of U are much changed by spin–orbit coupling and by correlation, which are left out, so their figures are only a rough guide.", "The shares of the highest filled and the lowest empty state are means over any states that are degenerate with them. Those within 0.3 eV can differ, since a flatter band nearby can outweigh that state.", "The rest of the states lies in shells that aren't named, such as most elements' outer s, or in no orbital, as between the atoms. Most metals' empty p shells aren't projected on, so their neighbours' counts and shares take in part of that weight.", "The d shell of U is wide enough to take in part of the neighbours' states, so its weight in the filled states can be too high.", "These states are calculated without spin–orbit coupling, which would split Br 4p.", "The remaining notes are on the crystal's structure and ground state.", "The ground state's moments on uranium are the spins alone, without the orbital moments that spin–orbit coupling brings. The real moments on uranium, and their order, may be quite different, or they may vanish.", "In our tests on UO₂, CeO₂ and CeF₃, the gap in r²SCAN+U was about 1 to 3 eV too narrow (against the measured gaps in Chen and Kaltsoyannis, J. Phys. Chem. C 126, 11426, 2022; Lukens et al., Chemical Science, 2023; and Itoh et al., Journal of Luminescence, 2009).", "With spin–orbit coupling a gap in r²SCAN+U is usually too narrow, so it needn't be nearer the real one than the gap without.", "r²SCAN+U can choose the wrong magnetic order, or give one to a crystal that really has none."], "caution": "The crystal's structure or ground state is in some doubt; see the notes after the results.", "structure": {"cell": {"a": 10.873, "b": 10.058, "c": 10.671, "beta": 117.99}, "sites": [["Li", "4e", 0, 0.1345, 0.25], ["U", "4c", 0.25, 0.25, 0], ["Br", "4e", 0, 0.6714, 0.25], ["Br", "8f", 0.1187, 0.3026, 0.1608], ["Br", "8f", 0.1687, 0.0125, 0.4713]], "relaxed_in": "r²SCAN+U (U = 1 eV on uranium)", "starting_structure": "a calculated one from the Alexandria database"}, "values": {"filled_shells": {"U 6d": {"electrons_per_atom": 2.2, "centre_eV": null, "lower_mark_eV": null, "upper_mark_eV": -1.7}, "U 5f": {"electrons_per_atom": 2.8, "centre_eV": -0.73, "lower_mark_eV": -1.9, "upper_mark_eV": -0.1}, "Br 4p": {"electrons_per_atom": 5.3, "centre_eV": -1.75, "lower_mark_eV": -2.9, "upper_mark_eV": -0.9}}, "shares_within_0.3_eV_of_the_valence_band_top_percent": {"U 5f": 74, "Br 4p": 25, "the rest": 1}, "shares_within_0.3_eV_of_the_conduction_band_bottom_percent": {"U 5f": 90, "Br 4p": 9, "the rest": 1}, "shares_of_the_highest_filled_state_percent": {"U 5f": 67, "Br 4p": 33, "the rest": 1}, "shares_of_the_lowest_empty_state_percent": {"U 5f": 91, "Br 4p": 8, "the rest": 1}, "other_spins_edge_below_the_valence_band_top_eV": 0.64, "other_spins_edge_above_the_conduction_band_bottom_eV": 1.03, "top_and_bottom_have_opposite_spins": false}, "ground_state": {"method": "r²SCAN+U", "program": "dft", "energy_above_hull_meV_per_atom": 42, "magnetic_order": "ferromagnetic", "kind_of_order_is_decided_in_this_method": false}, "notes_on_the_results": {"notes": ["Part of U 6d lies far down, among the s bands, which pull its lower mark down to −14.0 eV, and can pull its centre too, which comes out at −4.02 eV, so neither is given as a value.", "The remaining notes are on the crystal's structure and ground state.", "The magnetic order is undecided, since the lowest states are too close to rank with confidence.", "The electrons with a U may settle in several states, and this is the lowest that a search found in this cell."]}, "run_times": {"this_property": ["r²SCAN+U single point with density of states (14 atoms, 48 k-points, 384-point k-mesh for the density of states, spin-polarised): 2.1 min on 16 vCPUs (Intel Xeon)."]}}